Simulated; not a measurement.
{"material": "amorphous Hf₀.₆Si₀.₄O₁.₄₅N₀.₃₆ on InAlAs₂", "family": "amorphous insulators on silicon, germanium and other cubic channels", "design": {"channel": "InAlAs2", "host": "Hf", "guest": "Si", "share": 0.4, "nitrogen": 0.2}, "what": "one periodic stack of amorphous Hf₀.₆Si₀.₄O₁.₄₅N₀.₃₆ and InAlAs₂(001), with two interfaces", "formula": "Al24Hf32In24As40N22O85Si21", "method": "A stack is periodic, with two abrupt interfaces on InAlAs₂(001), and has no native oxide, interlayer, hydrogen or fixed charge. Both of the channel's faces end in Al and In. The insulator has just enough extra anions to take the electrons of the faces' cut bonds. The channel is an unstrained, ordered cell of eight atoms, and not a random alloy. The insulator was melted and quenched between the faces by the learned potential PET-MAD, with every mass set to 25 u, under restraints that keep the channel whole, its back bonds free of anions, the anions apart and the film unpolarised. Then r²SCAN relaxed it for up to about eight steps at one k-point, with the channel's inner planes held, and lined up the two sides by the potentials at their atoms. The insulator's edges are medians over 6 cells of the glass alone, which PET-MAD quenched and r²SCAN relaxed. They are from PBE0 with 1/ε∞ of exact exchange, in one snapshot of PET-MAD's zero-point and 300 K vibrations. The channel's edges are HSE06's at r²SCAN's lattice, with the valence edge raised as spin–orbit coupling raises r²SCAN's. The code is our DFT code, but for the channel's lattice and spin–orbit shift and the glass's ε∞, which are VASP's.", "check_against_measurements": {"summary": "This method failed its check, against internal photoemission from one group on 12 channels and photoemission from seven groups on silicon. Between channels, a change in the insulator's conduction edge over the channel's valence edge was 0.68 eV off (root mean square), where 0.5 was allowed and predicting no change gives 0.70. A change of insulator was 0.69 eV off for electrons, against 0.64, and 0.87 for holes, against 0.92. Without silica, both were about twice as far off as predicting no change. Against internal photoemission, the conduction edges of insulators other than silica lay 0.5 eV too low on silicon, on average, and 0.5 eV too high on germanium. Barriers for holes were 0.7 eV too high on average, and Al₂O₃'s and HfO₂'s on silicon 0.9 to 2.3 eV too high. Nine of the alloy channels weren't compared, SiGe among them. The channel's gap, which the barrier for electrons subtracts, is unchecked, as are the density, the permittivity and the bonds.", "properties": {}}, "caveats": ["The potential feels no long-range field, and it sets where the ions near the interface end up, and so the interface's dipole. Melting eight pairs again in r²SCAN moved their mean barriers by up to 0.7 eV, and the standard errors leave that out.", "A stack has a gap if r²SCAN gives it over 0.3 eV at its one k-point. The others are averaged in, and the mean is unsound if they are the majority.", "By our own rule, a cell is partly crystallised if its cations' strongest Bragg peak is over half a perfect crystal's. Glassy ones have 0.15 to 0.4 of it, and some lie between.", "The hybrid's gaps of these glasses can miss those of real films by about 2 eV either way. Silica's is 9.9 eV against a measured 8.9 (Afanas'ev and Stesmans, 2000)."], "this_stack": {"electron_barrier_ev": 2.231, "hole_barrier_ev": 2.142, "r2scan_gap_at_one_k_point_ev": 1.818}, "mean_of_all_stacks": {"electron_barrier_ev": 1.953, "hole_barrier_ev": 2.42, "percent_with_a_gap": 100.0}, "partly_crystallised": false, "strongest_bragg_peak_of_the_cations": 0.141, "mean_atom_of_the_channel_faces": {"bonds_to_insulator_anions": 1.938, "bonds_to_insulator_cations": 0.188, "bonds_along_the_face": 0.0, "share_with_under_four_bonds": 0.125}, "largest_force_left_ev_angstrom": 0.034, "quench_ps": 13.8, "structure_from_learned_potential": {"lattice_angstrom": [[11.771, 0.0, 0.0], [0.0, 11.771, 0.0], [0.0, 0.0, 31.932]], "sites_fractional": [["Al", 0.961, 0.9784, 0.4833], ["In", 0.2622, 0.2649, 0.4464], ["Al", 0.992, 0.5061, 0.4585], ["In", 0.2681, 0.7757, 0.4642], ["Al", 0.5123, 0.0051, 0.4589], ["In", 0.7296, 0.2326, 0.4454], ["Al", 0.5294, 0.5554, 0.4719], ["In", 0.7666, 0.7631, 0.4637], ["As", 0.1084, 0.3818, 0.4112], ["As", 0.3886, 0.1173, 0.4113], ["As", 0.1053, 0.8844, 0.424], ["As", 0.397, 0.6406, 0.4179], ["As", 0.6002, 0.3916, 0.4186], ["As", 0.8999, 0.1181, 0.4173], ["As", 0.6233, 0.875, 0.4144], ["As", 0.8864, 0.6357, 0.413], ["Al", 0.9986, 0.2469, 0.368], ["In", 0.2404, 0.9935, 0.3697], ["Al", 0.0062, 0.7574, 0.37], ["In", 0.2584, 0.5099, 0.37], ["Al", 0.5012, 0.2553, 0.3687], ["In", 0.7566, 0.0028, 0.3691], ["Al", 0.5062, 0.7549, 0.3681], ["In", 0.7481, 0.5015, 0.37], ["As", 0.1142, 0.125, 0.3225], ["As", 0.3858, 0.375, 0.3225], ["As", 0.1142, 0.625, 0.3225], ["As", 0.3858, 0.875, 0.3225], ["As", 0.6142, 0.125, 0.3225], ["As", 0.8858, 0.375, 0.3225], ["As", 0.6142, 0.625, 0.3225], ["As", 0.8858, 0.875, 0.3225], ["Al", 0.0, 0.0, 0.2765], ["In", 0.25, 0.25, 0.2765], ["Al", 0.0, 0.5, 0.2765], ["In", 0.25, 0.75, 0.2765], ["Al", 0.5, 0.0, 0.2765], ["In", 0.75, 0.25, 0.2765], ["Al", 0.5, 0.5, 0.2765], ["In", 0.75, 0.75, 0.2765], ["As", 0.1142, 0.375, 0.2304], ["As", 0.3858, 0.125, 0.2304], ["As", 0.1142, 0.875, 0.2304], ["As", 0.3858, 0.625, 0.2304], ["As", 0.6142, 0.375, 0.2304], ["As", 0.8858, 0.125, 0.2304], ["As", 0.6142, 0.875, 0.2304], ["As", 0.8858, 0.625, 0.2304], ["Al", 0.0, 0.25, 0.1843], ["In", 0.25, 0.0, 0.1843], ["Al", 0.0, 0.75, 0.1843], ["In", 0.25, 0.5, 0.1843], ["Al", 0.5, 0.25, 0.1843], ["In", 0.75, 0.0, 0.1843], ["Al", 0.5, 0.75, 0.1843], ["In", 0.75, 0.5, 0.1843], ["As", 0.1142, 0.125, 0.1382], ["As", 0.3858, 0.375, 0.1382], ["As", 0.1142, 0.625, 0.1382], ["As", 0.3858, 0.875, 0.1382], ["As", 0.6142, 0.125, 0.1382], ["As", 0.8858, 0.375, 0.1382], ["As", 0.6142, 0.625, 0.1382], ["As", 0.8858, 0.875, 0.1382], ["Al", 0.008, 0.9927, 0.0898], ["In", 0.2587, 0.2384, 0.0923], ["Al", 0.0055, 0.4932, 0.092], ["In", 0.2496, 0.7467, 0.0901], ["Al", 0.5019, 0.0028, 0.0944], ["In", 0.7551, 0.2459, 0.0895], ["Al", 0.5026, 0.4979, 0.0934], ["In", 0.763, 0.739, 0.0934], ["As", 0.1136, 0.3565, 0.0482], ["As", 0.3992, 0.121, 0.0448], ["As", 0.1167, 0.868, 0.039], ["As", 0.3935, 0.6201, 0.0455], ["As", 0.6178, 0.3796, 0.0464], ["As", 0.8887, 0.1094, 0.0408], ["As", 0.6237, 0.8757, 0.0555], ["As", 0.897, 0.6175, 0.0445], ["Al", 0.001, 0.235, 0.9957], ["In", 0.2962, 0.9594, 0.0015], ["Al", 0.9873, 0.7453, 0.9905], ["In", 0.2747, 0.4618, 0.0089], ["Al", 0.5055, 0.259, 0.9977], ["In", 0.7631, 0.9587, 0.0001], ["Al", 0.5221, 0.7542, 0.007], ["In", 0.7245, 0.5344, 0.0028], ["O", 0.6522, 0.0116, 0.734], ["O", 0.0938, 0.9791, 0.8069], ["O", 0.2732, 0.8819, 0.7837], ["Hf", 0.6021, 0.0355, 0.6151], ["O", 0.227, 0.4888, 0.5381], ["Hf", 0.8781, 0.8981, 0.565], ["O", 0.6412, 0.6923, 0.9819], ["O", 0.1995, 0.2568, 0.5643], ["O", 0.4414, 0.8503, 0.9788], ["Hf", 0.6349, 0.4813, 0.8902], ["Hf", 0.6746, 0.8421, 0.7399], ["O", 0.1291, 0.4521, 0.7167], ["N", 0.2062, 0.4712, 0.9453], ["Hf", 0.2534, 0.6667, 0.6486], ["O", 0.0072, 0.8966, 0.5252], ["Hf", 0.4134, 0.9418, 0.7584], ["O", 0.8814, 0.0353, 0.7676], ["N", 0.4024, 0.3837, 0.5758], ["O", 0.6256, 0.8744, 0.6279], ["O", 0.5457, 0.6579, 0.6696], ["O", 0.7942, 0.4242, 0.5547], ["O", 0.5943, 0.1924, 0.9615], ["O", 0.7436, 0.6806, 0.7655], ["O", 0.2823, 0.2756, 0.6827], ["O", 0.9863, 0.3132, 0.5439], ["O", 0.2883, 0.0533, 0.8513], ["O", 0.2916, 0.8288, 0.6461], ["O", 0.2779, 0.2683, 0.9095], ["Si", 0.6579, 0.705, 0.5386], ["Hf", 0.368, 0.4067, 0.9167], ["Si", 0.4644, 0.6803, 0.7118], ["O", 0.3617, 0.6274, 0.6056], ["O", 0.9329, 0.3652, 0.8232], ["Si", 0.1558, 0.6071, 0.5303], ["N", 0.9233, 0.347, 0.713], ["Hf", 0.9305, 0.1639, 0.7322], ["Hf", 0.7774, 0.0181, 0.8142], ["N", 0.6624, 0.6231, 0.5832], ["N", 0.3319, 0.627, 0.7033], ["O", 0.7273, 0.3672, 0.6676], ["O", 0.3752, 0.847, 0.8734], ["N", 0.4531, 0.5289, 0.5187], ["Hf", 0.1555, 0.9914, 0.7425], ["O", 0.4575, 0.4206, 0.6839], ["O", 0.6798, 0.1544, 0.8335], ["Si", 0.7031, 0.1157, 0.7049], ["O", 0.3347, 0.4095, 0.77], ["O", 0.8539, 0.7228, 0.8901], ["N", 0.8919, 0.9259, 0.8507], ["N", 0.6044, 0.2025, 0.5762], ["O", 0.6057, 0.13, 0.6689], ["O", 0.2231, 0.0321, 0.6241], ["Si", 0.0655, 0.2397, 0.575], ["O", 0.7566, 0.5162, 0.8414], ["Si", 0.867, 0.351, 0.5225], ["Hf", 0.5703, 0.2203, 0.7868], ["O", 0.1061, 0.196, 0.9566], ["Si", 0.8824, 0.6647, 0.7674], ["Hf", 0.03, 0.4053, 0.7629], ["O", 0.3627, 0.9047, 0.573], ["O", 0.5289, 0.342, 0.895], ["O", 0.5434, 0.3977, 0.8023], ["N", 0.7482, 0.5125, 0.9379], ["Hf", 0.7208, 0.767, 0.9317], ["O", 0.5278, 0.764, 0.5441], ["O", 0.5604, 0.9872, 0.5513], ["O", 0.0665, 0.1022, 0.7024], ["O", 0.072, 0.6847, 0.6498], ["Hf", 0.4674, 0.9273, 0.9198], ["O", 0.0754, 0.6339, 0.5712], ["Hf", 0.2709, 0.3191, 0.6175], ["Hf", 0.6405, 0.5465, 0.7913], ["O", 0.4348, 0.0131, 0.6401], ["O", 0.6452, 0.6369, 0.4915], ["O", 0.2745, 0.6838, 0.8343], ["O", 0.9219, 0.7014, 0.8161], ["O", 0.0203, 0.1093, 0.5767], ["O", 0.8283, 0.0961, 0.6848], ["Hf", 0.4252, 0.6734, 0.8784], ["O", 0.7406, 0.5804, 0.6628], ["O", 0.9384, 0.1323, 0.8424], ["Si", 0.8405, 0.3995, 0.9288], ["O", 0.1131, 0.5128, 0.8082], ["O", 0.2109, 0.4686, 0.6437], ["O", 0.586, 0.4224, 0.613], ["Hf", 0.22, 0.8706, 0.8437], ["N", 0.8819, 0.7406, 0.6129], ["Si", 0.5172, 0.3015, 0.5952], ["Si", 0.0076, 0.2478, 0.8282], ["O", 0.5536, 0.6008, 0.841], ["N", 0.9415, 0.5034, 0.6236], ["N", 0.3301, 0.4691, 0.8516], ["Si", 0.1724, 0.607, 0.9283], ["Hf", 0.7107, 0.7335, 0.6359], ["O", 0.073, 0.7934, 0.8621], ["Hf", 0.4066, 0.1546, 0.6858], ["Hf", 0.0399, 0.4083, 0.6616], ["Hf", 0.9597, 0.8093, 0.6753], ["O", 0.1223, 0.5715, 0.8803], ["O", 0.4286, 0.2368, 0.6281], ["O", 0.7063, 0.4484, 0.74], ["O", 0.6721, 0.9262, 0.9429], ["Hf", 0.6156, 0.1987, 0.9006], ["O", 0.5334, 0.5839, 0.7424], ["O", 0.4271, 0.9144, 0.4918], ["N", 0.3153, 0.006, 0.9397], ["N", 0.7688, 0.7919, 0.53], ["O", 0.6919, 0.8839, 0.7996], ["O", 0.6127, 0.1039, 0.4769], ["O", 0.7868, 0.2431, 0.5096], ["Hf", 0.4903, 0.5539, 0.5805], ["O", 0.4896, 0.2073, 0.7345], ["O", 0.8928, 0.4155, 0.4793], ["N", 0.4204, 0.2417, 0.8253], ["O", 0.861, 0.8134, 0.9731], ["O", 0.969, 0.9379, 0.6309], ["O", 0.834, 0.0132, 0.5079], ["N", 0.5003, 0.0756, 0.8857], ["Si", 0.9349, 0.7912, 0.8572], ["N", 0.3147, 0.0333, 0.721], ["Hf", 0.0668, 0.0731, 0.6369], ["Hf", 0.7656, 0.4765, 0.6116], ["O", 0.9466, 0.4504, 0.8986], ["Hf", 0.931, 0.5281, 0.843], ["N", 0.5033, 0.8077, 0.7332], ["O", 0.2399, 0.712, 0.5217], ["O", 0.49, 0.5451, 0.9169], ["Hf", 0.3078, 0.4445, 0.7102], ["O", 0.0793, 0.6743, 0.9562], ["O", 0.2925, 0.6688, 0.9204], ["Si", 0.9863, 0.6368, 0.6104], ["N", 0.0758, 0.2658, 0.6291], ["O", 0.762, 0.0224, 0.585], ["O", 0.9514, 0.7192, 0.731], ["O", 0.3496, 0.3349, 0.4922], ["O", 0.0757, 0.5858, 0.4901], ["O", 0.5613, 0.7683, 0.9031], ["N", 0.7314, 0.2256, 0.7399], ["Si", 0.008, 0.01, 0.8463], ["Si", 0.7781, 0.3468, 0.715], ["O", 0.9063, 0.5303, 0.775], ["O", 0.0947, 0.0063, 0.8855], ["O", 0.0932, 0.8812, 0.7055], ["Hf", 0.0862, 0.348, 0.9237], ["Hf", 0.6036, 0.4943, 0.6883], ["Si", 0.4162, 0.1063, 0.8434], ["Si", 0.4676, 0.8896, 0.5407], ["Si", 0.3966, 0.3808, 0.8143], ["Hf", 0.2143, 0.1105, 0.9105], ["O", 0.7825, 0.8173, 0.6901], ["O", 0.7509, 0.3231, 0.8998], ["O", 0.4811, 0.0474, 0.8016], ["O", 0.4071, 0.3582, 0.9778], ["Hf", 0.697, 0.1078, 0.5334], ["N", 0.051, 0.2354, 0.778], ["Si", 0.2145, 0.5576, 0.8397], ["N", 0.9318, 0.3345, 0.9614], ["Si", 0.3276, 0.9409, 0.6207], ["Si", 0.3507, 0.4291, 0.5278], ["O", 0.0907, 0.2676, 0.8682]]}, "structure_after_r2scan": {"lattice_angstrom": [[11.771, 0.0, 0.0], [0.0, 11.771, 0.0], [0.0, 0.0, 31.932]], "sites_fractional": [["Al", 0.9506, 0.9835, 0.4832], ["In", 0.2509, 0.2585, 0.4483], ["Al", 0.9815, 0.5051, 0.4584], ["In", 0.2657, 0.7787, 0.4637], ["Al", 0.5036, 0.0037, 0.4575], ["In", 0.7226, 0.2305, 0.4449], ["Al", 0.5218, 0.5543, 0.4711], ["In", 0.7604, 0.7622, 0.4636], ["As", 0.1039, 0.3822, 0.4124], ["As", 0.3818, 0.1187, 0.4109], ["As", 0.1012, 0.8835, 0.4237], ["As", 0.3924, 0.6418, 0.4175], ["As", 0.5957, 0.3904, 0.4181], ["As", 0.8959, 0.1196, 0.4178], ["As", 0.6185, 0.8739, 0.4142], ["As", 0.8815, 0.6374, 0.4126], ["Al", 0.9978, 0.2472, 0.3681], ["In", 0.2379, 0.9908, 0.3696], ["Al", 0.0051, 0.7563, 0.3699], ["In", 0.2566, 0.5076, 0.3707], ["Al", 0.4985, 0.2545, 0.3688], ["In", 0.7546, 0.0006, 0.3694], ["Al", 0.504, 0.7534, 0.3678], ["In", 0.7459, 0.4994, 0.3703], ["As", 0.1142, 0.125, 0.3225], ["As", 0.3858, 0.375, 0.3225], ["As", 0.1142, 0.625, 0.3225], ["As", 0.3858, 0.875, 0.3225], ["As", 0.6142, 0.125, 0.3225], ["As", 0.8858, 0.375, 0.3225], ["As", 0.6142, 0.625, 0.3225], ["As", 0.8858, 0.875, 0.3225], ["Al", 0.0, 0.0, 0.2765], ["In", 0.25, 0.25, 0.2765], ["Al", 0.0, 0.5, 0.2765], ["In", 0.25, 0.75, 0.2765], ["Al", 0.5, 0.0, 0.2765], ["In", 0.75, 0.25, 0.2765], ["Al", 0.5, 0.5, 0.2765], ["In", 0.75, 0.75, 0.2765], ["As", 0.1142, 0.375, 0.2304], ["As", 0.3858, 0.125, 0.2304], ["As", 0.1142, 0.875, 0.2304], ["As", 0.3858, 0.625, 0.2304], ["As", 0.6142, 0.375, 0.2304], ["As", 0.8858, 0.125, 0.2304], ["As", 0.6142, 0.875, 0.2304], ["As", 0.8858, 0.625, 0.2304], ["Al", 0.0, 0.25, 0.1843], ["In", 0.25, 0.0, 0.1843], ["Al", 0.0, 0.75, 0.1843], ["In", 0.25, 0.5, 0.1843], ["Al", 0.5, 0.25, 0.1843], ["In", 0.75, 0.0, 0.1843], ["Al", 0.5, 0.75, 0.1843], ["In", 0.75, 0.5, 0.1843], ["As", 0.1142, 0.125, 0.1382], ["As", 0.3858, 0.375, 0.1382], ["As", 0.1142, 0.625, 0.1382], ["As", 0.3858, 0.875, 0.1382], ["As", 0.6142, 0.125, 0.1382], ["As", 0.8858, 0.375, 0.1382], ["As", 0.6142, 0.625, 0.1382], ["As", 0.8858, 0.875, 0.1382], ["Al", 0.006, 0.9937, 0.0895], ["In", 0.2562, 0.2406, 0.0922], ["Al", 0.0031, 0.4948, 0.0913], ["In", 0.2481, 0.7477, 0.09], ["Al", 0.5012, 0.0032, 0.0936], ["In", 0.7528, 0.2475, 0.0894], ["Al", 0.5012, 0.4986, 0.0927], ["In", 0.7605, 0.7413, 0.0931], ["As", 0.1088, 0.3561, 0.0476], ["As", 0.3947, 0.1212, 0.0443], ["As", 0.1115, 0.8664, 0.039], ["As", 0.3901, 0.6204, 0.0446], ["As", 0.6146, 0.3789, 0.0452], ["As", 0.8845, 0.11, 0.0406], ["As", 0.6209, 0.8756, 0.054], ["As", 0.892, 0.6185, 0.0435], ["Al", 0.9935, 0.2375, 0.995], ["In", 0.2884, 0.9609, 0.0014], ["Al", 0.9797, 0.7459, 0.9895], ["In", 0.2684, 0.4623, 0.0079], ["Al", 0.4994, 0.2585, 0.9971], ["In", 0.7592, 0.9606, 0.9985], ["Al", 0.5155, 0.7571, 0.0054], ["In", 0.7192, 0.5366, 0.0012], ["O", 0.6463, 0.0108, 0.7352], ["O", 0.0804, 0.9778, 0.8067], ["O", 0.2583, 0.8815, 0.7819], ["Hf", 0.5876, 0.0338, 0.6137], ["O", 0.2161, 0.4881, 0.5348], ["Hf", 0.868, 0.9003, 0.5645], ["O", 0.6339, 0.6942, 0.9802], ["O", 0.1851, 0.254, 0.5623], ["O", 0.4343, 0.8553, 0.9783], ["Hf", 0.6231, 0.4773, 0.8891], ["Hf", 0.6599, 0.8386, 0.7385], ["O", 0.1161, 0.4499, 0.7154], ["N", 0.1991, 0.4713, 0.945], ["Hf", 0.2361, 0.6641, 0.6457], ["O", 0.9958, 0.8973, 0.5239], ["Hf", 0.3971, 0.9421, 0.757], ["O", 0.8727, 0.0346, 0.7655], ["N", 0.3889, 0.384, 0.5744], ["O", 0.6072, 0.871, 0.6242], ["O", 0.5315, 0.6576, 0.6677], ["O", 0.783, 0.4289, 0.552], ["O", 0.5857, 0.1902, 0.9606], ["O", 0.7278, 0.6773, 0.7631], ["O", 0.267, 0.2733, 0.6806], ["O", 0.973, 0.312, 0.5419], ["O", 0.2725, 0.0524, 0.8506], ["O", 0.274, 0.8265, 0.6428], ["O", 0.262, 0.2691, 0.908], ["Si", 0.6472, 0.7051, 0.5372], ["Hf", 0.3588, 0.4024, 0.9155], ["Si", 0.4486, 0.6808, 0.7096], ["O", 0.3461, 0.6257, 0.6032], ["O", 0.918, 0.3639, 0.8214], ["Si", 0.1443, 0.6073, 0.53], ["N", 0.9092, 0.3475, 0.7118], ["Hf", 0.9187, 0.165, 0.7305], ["Hf", 0.7629, 0.0157, 0.8104], ["N", 0.6499, 0.6217, 0.5814], ["N", 0.3169, 0.6254, 0.7003], ["O", 0.7142, 0.3666, 0.6659], ["O", 0.3614, 0.8471, 0.8713], ["N", 0.4436, 0.5297, 0.5174], ["Hf", 0.1385, 0.9936, 0.7415], ["O", 0.4447, 0.4153, 0.6833], ["O", 0.6645, 0.1503, 0.8312], ["Si", 0.6909, 0.1142, 0.7041], ["O", 0.3175, 0.4078, 0.7683], ["O", 0.8401, 0.7219, 0.889], ["N", 0.8758, 0.9249, 0.8484], ["N", 0.5928, 0.2021, 0.576], ["O", 0.5909, 0.122, 0.6687], ["O", 0.2071, 0.0307, 0.6214], ["Si", 0.0511, 0.2382, 0.5733], ["O", 0.7408, 0.5123, 0.8395], ["Si", 0.8543, 0.3517, 0.5206], ["Hf", 0.5541, 0.2169, 0.7853], ["O", 0.095, 0.1972, 0.9555], ["Si", 0.8665, 0.6636, 0.766], ["Hf", 0.0173, 0.4056, 0.7617], ["O", 0.3481, 0.9034, 0.5703], ["O", 0.5188, 0.3368, 0.8934], ["O", 0.526, 0.3958, 0.7999], ["N", 0.7366, 0.5072, 0.9365], ["Hf", 0.7098, 0.7725, 0.9302], ["O", 0.5159, 0.7632, 0.5421], ["O", 0.5458, 0.9876, 0.5492], ["O", 0.0542, 0.1049, 0.7005], ["O", 0.0542, 0.6821, 0.6508], ["Hf", 0.4484, 0.9286, 0.918], ["O", 0.0747, 0.6346, 0.574], ["Hf", 0.2567, 0.3179, 0.6153], ["Hf", 0.6227, 0.5444, 0.7892], ["O", 0.4183, 0.0114, 0.6377], ["O", 0.6369, 0.6375, 0.49], ["O", 0.2596, 0.6834, 0.8333], ["O", 0.9043, 0.7, 0.8149], ["O", 0.0052, 0.1081, 0.5751], ["O", 0.8155, 0.097, 0.683], ["Hf", 0.4149, 0.6733, 0.877], ["O", 0.7261, 0.5799, 0.6602], ["O", 0.9222, 0.1316, 0.8406], ["Si", 0.8302, 0.3958, 0.9276], ["O", 0.0976, 0.513, 0.8082], ["O", 0.1971, 0.4669, 0.642], ["O", 0.5718, 0.4227, 0.6117], ["Hf", 0.2055, 0.8673, 0.8419], ["N", 0.8688, 0.7393, 0.6112], ["Si", 0.5036, 0.3011, 0.5938], ["Si", 0.9927, 0.2466, 0.8267], ["O", 0.5387, 0.6013, 0.8388], ["N", 0.928, 0.502, 0.6218], ["N", 0.3167, 0.4688, 0.8502], ["Si", 0.1652, 0.6071, 0.9281], ["Hf", 0.6964, 0.7335, 0.6341], ["O", 0.0575, 0.7921, 0.8604], ["Hf", 0.3905, 0.152, 0.6837], ["Hf", 0.026, 0.4076, 0.66], ["Hf", 0.9437, 0.8092, 0.674], ["O", 0.1133, 0.5697, 0.8808], ["O", 0.4147, 0.236, 0.6263], ["O", 0.6909, 0.4479, 0.7381], ["O", 0.6697, 0.9325, 0.9406], ["Hf", 0.6068, 0.1938, 0.9], ["O", 0.5176, 0.5845, 0.7404], ["O", 0.4154, 0.9113, 0.4896], ["N", 0.2967, 0.0029, 0.9388], ["N", 0.7576, 0.7931, 0.5295], ["O", 0.6807, 0.8777, 0.7981], ["O", 0.6041, 0.1028, 0.4751], ["O", 0.7726, 0.2439, 0.5091], ["Hf", 0.4776, 0.5556, 0.5793], ["O", 0.4732, 0.1983, 0.7334], ["O", 0.8804, 0.4113, 0.4763], ["N", 0.4037, 0.2413, 0.824], ["O", 0.8543, 0.8149, 0.9719], ["O", 0.9537, 0.9375, 0.6286], ["O", 0.8231, 0.015, 0.5076], ["N", 0.4838, 0.0773, 0.8851], ["Si", 0.9195, 0.7906, 0.8557], ["N", 0.2976, 0.0309, 0.719], ["Hf", 0.0516, 0.072, 0.6355], ["Hf", 0.7516, 0.4758, 0.6096], ["O", 0.9344, 0.4483, 0.8968], ["Hf", 0.9133, 0.526, 0.8416], ["N", 0.4877, 0.8087, 0.7311], ["O", 0.2275, 0.7114, 0.5197], ["O", 0.4791, 0.5422, 0.9149], ["Hf", 0.294, 0.4429, 0.7084], ["O", 0.0722, 0.6746, 0.9559], ["O", 0.284, 0.6709, 0.9196], ["Si", 0.9736, 0.6359, 0.6099], ["N", 0.0597, 0.2656, 0.627], ["O", 0.7472, 0.0211, 0.5842], ["O", 0.9344, 0.7221, 0.7301], ["O", 0.346, 0.3355, 0.4904], ["O", 0.053, 0.586, 0.4933], ["O", 0.5484, 0.7706, 0.9026], ["N", 0.7164, 0.2257, 0.7383], ["Si", 0.9921, 0.0094, 0.8453], ["Si", 0.7635, 0.3465, 0.7135], ["O", 0.893, 0.5297, 0.7734], ["O", 0.0753, 0.0081, 0.8855], ["O", 0.0746, 0.8852, 0.7039], ["Hf", 0.0765, 0.3499, 0.9218], ["Hf", 0.5889, 0.4938, 0.6861], ["Si", 0.3996, 0.1067, 0.8426], ["Si", 0.4549, 0.8884, 0.539], ["Si", 0.3802, 0.3797, 0.8126], ["Hf", 0.1979, 0.1098, 0.9093], ["O", 0.7659, 0.8177, 0.6879], ["O", 0.7423, 0.3172, 0.8988], ["O", 0.4637, 0.0473, 0.8007], ["O", 0.3999, 0.356, 0.9765], ["Hf", 0.6839, 0.1072, 0.5326], ["N", 0.0376, 0.2345, 0.7766], ["Si", 0.2005, 0.5567, 0.8391], ["N", 0.9231, 0.3351, 0.9606], ["Si", 0.3115, 0.9393, 0.6182], ["Si", 0.3412, 0.4301, 0.526], ["O", 0.0757, 0.2661, 0.8668]]}, "definitions": "The barrier for holes is the channel's valence edge less the insulator's, and that for electrons is the insulator's conduction edge less the channel's. By our own rule, the glass's valence edge passes over one filled level for every 20 anions, which in oxides usually puts it 0.2 to 0.7 eV under the highest, and with nitrogen can put it further. Its conduction edge passes over up to as many empty levels that are spread over fewer than ten atoms.", "run_times": ["r²SCAN and HSE06 on the channel's crystal in our DFT code (8 atoms): 322 s on 16 vCPUs (Intel Xeon).", "melt, quench and vibrations of the glass with PET-MAD, 6 runs (107 atoms): 1,753 to 2,466 s each on 4 vCPUs (AMD EPYC).", "r²SCAN relaxation of the glass in our DFT code, 6 runs (107 atoms): 233 to 1,098 s each on 16 vCPUs (Intel Xeon).", "levels of the glass in our DFT code, once with HSE06 and twice with dielectric-dependent PBE0, 6 runs (107 atoms): 593 to 858 s each on 16 vCPUs (Intel Xeon).", "melt and quench of the insulator on the channel with PET-MAD, 10 runs (248 atoms): 673 to 1,299 s each on 16 vCPUs (AMD EPYC, Intel Xeon).", "r²SCAN relaxation of the stack in our DFT code, 10 runs (248 atoms): 356 to 1,072 s each on 16 vCPUs (AMD EPYC, Intel Xeon)."]}